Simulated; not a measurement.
{"formula": "Li4GdBiO6", "space_group": "C2", "property": "Mössbauer parameters", "of": {"nucleus": "155Gd"}, "method": {"name": "r²SCAN", "program": "dft", "known_error": "In our tests its isomer shifts missed 17 measured ones by 0.02 mm/s on average, of a range of 0.7."}, "notes": ["The parameters are for atoms at rest. Velocities are for the γ ray of 86.5 keV. The coupling is eQVzz, for the ground level's tabulated quadrupole moment Q of +1270 mb (Stone, IAEA, INDC(NDS)-0833, 2021).", "The isomer shift is against a source in SmPd₃, from the density at the nucleus by a straight line that is fitted to the measured shifts of 17 sites. Thirteen of those sites are in closely related silicides, and none is in an oxide. In our tests on three metals, Vzz was 0.4 to 1.6 times the measured one.", "Spin–orbit coupling is left out, which can move the gradients at and beside Gd and Bi. In our tests it moved some heavy elements' by next to nothing, and Bi's in Bi₂Se₃ by over half.", "The gradients are those of the magnetic state, whose order, uneven filling of the orbitals or slight distortion can give a site a gradient or an asymmetry that the structure's symmetry forbids.", "The remaining notes are on the crystal's structure and ground state.", "The gap in r²SCAN is typically 20 to 30% too narrow, by our tests.", "r²SCAN can choose the wrong magnetic order, or give one to a crystal that really has none."], "caution": "The crystal's structure or ground state is in some doubt; see the notes after the results.", "values": {"sites": {"Gd": {"isomer_shift_mm_per_s": 0.43, "quadrupole_coupling_mm_per_s": 5.26, "Vzz_1e21_V_per_m2": 11.9, "asymmetry": 0.26, "Vzz_axis": "at 71° to its shortest bond (to O)"}}}, "structure": {"cell": {"a": 5.507, "b": 9.858, "c": 5.277, "beta": 107.15}, "sites": [["Li", "2a", 0, 0, 0], ["Li", "2a", 0, 0.3081, 0], ["Li", "2a", 0, 0.5912, 0], ["Li", "2b", 0, 0.1298, 0.5], ["Gd", "2b", 0, 0.7888, 0.5], ["Bi", "2b", 0, 0.4563, 0.5], ["O", "4c", 0.2138, 0.3004, 0.7374], ["O", "4c", 0.2415, 0.4579, 0.2546], ["O", "4c", 0.2262, 0.6098, 0.7404]], "relaxed_in": "r²SCAN", "starting_structure": "a calculated one from the Open Quantum Materials Database"}, "ground_state": {"method": "r²SCAN", "program": "dft", "energy_above_hull_meV_per_atom": 56, "magnetic_order": "ferromagnetic", "kind_of_order_is_decided_in_this_method": false}, "notes_on_the_results": {"notes": ["No hyperfine field is given, since in our tests at Eu and Gd its contact part was 3 to 8 times the whole measured field.", "The remaining notes are on the crystal's structure and ground state.", "The magnetic order is undecided, since the lowest states are too close to rank with confidence.", "The gap depends on the order: in r²SCAN and on the same k-points, another state, with opposed spins and no net moment, has a gap that is 0.05 eV wider."]}, "run_times": {"this_property": ["r²SCAN single point with electric field gradients (12 atoms, 288 k-points, spin-polarised): 52 s on 16 vCPUs (Intel Xeon)."]}}